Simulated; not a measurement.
{"material": "amorphous Zr₄₇Si₂₉Y₂₄ oxide", "nominal_atomic_percent": {"O": 65.28, "Si": 10.07, "Y": 8.33, "Zr": 16.32}, "how_its_cells_were_made": "The learned potential PET-MAD-S 1.6 cooled 6 melts of about 98 atoms (starting temperature 4100 to 4400 K) at 90 to 97 K/ps, with its pressure corrected to DFT's, to 45% of their starting temperature, and then to 300 K in a few ps. VASP, in r²SCAN+rVV10 without spin, then relaxed each glass's atoms and volume at 0 K. Springs kept the hot anions from pairing. So fast a quench leaves more disorder than a real glass has, and the composition may really crystallise or unmix.", "cell": "Number 3 of 6. One cell's values scatter about the glass's.", "atoms_in_the_cell": {"O": 64, "Si": 10, "Y": 8, "Zr": 16}, "structure": {"method": "A learned potential's quench, last relaxed in r²SCAN+rVV10 by our DFT code.", "cubic_cell_side_angstrom": 10.861, "positions_angstrom": {"O": [[10.08, 5.59, 8.96], [1.86, 3.79, 9.99], [8.53, 1.09, 2.7], [5.7, 1.45, 9.49], [4.2, 5.94, 0.42], [3.9, 3.67, 4.02], [7.4, 6.67, 8.19], [1.71, 6.73, 10.7], [6.3, 2.82, 1.52], [10.7, 2.13, 4.07], [4.57, 3.31, 7.65], [3.48, 10.22, 3.64], [2.53, 2.04, 5.49], [3.31, 9.85, 9.98], [2.37, 2.19, 2.67], [9.02, 9.2, 3.99], [9.6, 9.84, 1.27], [7.88, 6.64, 4.71], [8.81, 3.69, 3.29], [4.42, 0.66, 6.58], [3.73, 5.59, 6.14], [3.69, 6.77, 8.61], [9.31, 7.56, 10.76], [9.89, 8.85, 8.53], [3.74, 8.56, 1.64], [6.03, 4.33, 5.26], [5.54, 8.45, 10.35], [1.52, 1.02, 10.55], [7.49, 5.73, 0.13], [5.34, 1.43, 4.14], [6.67, 2.2, 7.13], [9.45, 0.68, 9.97], [2.76, 9.19, 6.6], [0.82, 10.72, 5.83], [9.37, 3.59, 0.77], [8.72, 4.63, 6.92], [8.24, 2.18, 5.16], [2.57, 1.93, 8.37], [7.23, 10.62, 0.55], [5.89, 9.68, 3.03], [5.89, 5.47, 2.63], [4.58, 0.26, 1.29], [7.62, 7.99, 1.77], [5.63, 8.5, 6.7], [1.26, 4.47, 6.6], [0.46, 4.42, 2.38], [0.83, 7.96, 4.91], [9.1, 1.06, 7.37], [7.24, 9.84, 8.91], [3.98, 3.55, 1.02], [1.24, 10.02, 2.35], [1.27, 10.3, 8.42], [1.06, 7.1, 7.76], [10.26, 5.38, 4.81], [4.2, 7.64, 4.58], [0.78, 9.25, 10.76], [0.18, 7.76, 2.25], [6.2, 4.04, 9.43], [0.09, 2.4, 8.7], [2.72, 5.78, 3.19], [7.29, 10.64, 5.95], [9.17, 5.94, 2.13], [8.39, 2.85, 9.21], [9.72, 7.64, 6.28]], "Si": [[7.79, 1.22, 6.42], [1.76, 10.37, 9.96], [5.82, 2.72, 8.5], [8.33, 6.81, 1.0], [0.19, 9.2, 1.5], [9.13, 2.12, 3.79], [4.41, 9.86, 2.33], [9.75, 4.39, 2.07], [9.49, 1.78, 8.76], [1.5, 2.3, 9.51]], "Y": [[5.22, 10.09, 5.18], [2.93, 4.7, 8.03], [1.46, 0.66, 3.83], [1.56, 3.9, 4.34], [7.96, 1.96, 0.52], [7.76, 8.48, 7.13], [2.25, 4.87, 1.06], [2.34, 7.99, 3.36]], "Zr": [[8.04, 5.07, 8.95], [10.57, 5.65, 6.82], [7.95, 4.76, 5.05], [8.81, 9.64, 10.09], [5.72, 4.67, 0.84], [2.47, 0.54, 6.94], [3.76, 7.65, 10.47], [7.88, 9.86, 2.55], [0.17, 7.24, 9.59], [4.35, 2.15, 2.39], [4.61, 5.64, 4.15], [4.68, 2.61, 5.6], [3.93, 7.56, 6.73], [0.54, 8.93, 6.73], [5.58, 10.4, 10.21], [9.81, 7.36, 4.11]]}}, "density": {"method": "The volume that VASP's r²SCAN+rVV10 gave after the learned potential's quench.", "known_error": "It was 4% from the measured density (root mean square) in 45 oxide glasses and dense films.", "g_per_cm3": 4.5}, "thermal_conductivity": {"method": "Calculated by the harmonic theory of Allen and Feldman, in r²SCAN+rVV10 without spin, by our plane-wave PAW DFT code. That relaxed the cell's atoms again at its volume, to 0.003 eV/Å, and found its force constants by perturbation theory, at 500 eV and Γ. They were interpolated to 4×4×4 wavevectors, with the long-ranged forces of the Born charges. A mode's diffusivity sums its couplings to the others by the heat flux, and we gave that sum's delta function a Gaussian's standard deviation of 1.2 meV, which is four spacings of the lower half of the modes. The modes have Bose–Einstein statistics, and the structure is frozen at every temperature. Anharmonicity, the long free paths of sound waves, any electrons' heat and a film's interfaces are left out.", "known_error": "It usually reads low, and it failed its check on films. For about 55 bulk oxide glasses at room temperature, it gave a median 0.8 of the measured value, and 0.65 to 1.1 for eight in ten. About a quarter of those were measured as diffusivities, which we multiplied by our own heat capacities. For 19 oxide and nitride films the median was 0.8 too, but that range was 0.5 to 1.6, and it predicted the changes between one laboratory's films no better than assuming none. In–Zn and In–Ga–Zn oxides read 0.45 to 0.75, and no oxide of Hf or Zr could be checked. Other temperatures are nearly unchecked, and the cold values can be much lower still, as Si₃N₄'s was at 100 K.", "at_300_k_w_per_m_k": 0.851, "along_x_y_and_z_at_300_k_w_per_m_k": [0.835, 0.881, 0.837], "by_temperature_w_per_m_k": {"100 K": 0.431, "150 K": 0.596, "200 K": 0.712, "250 K": 0.794, "300 K": 0.851, "400 K": 0.924, "500 K": 0.965, "600 K": 0.991}}, "dielectric_response": {"method": "Perturbation theory in r²SCAN+rVV10 by our DFT code, on a shifted 2×2×2 mesh, with the ions' part from the harmonic modes at Γ. One soft mode can dominate that part in a cell.", "known_error": "These weren't themselves checked against measurements. In 356 oxide cells both constants were a median 2% above those of a method in VASP, whose static constant erred by about 25% against measured oxides. That one was 1.6 to 1.8 times too high for five of nine films with much La or Zr, and only 0.4 to 0.6 of the four highest measured constants, those of Nb₂O₅, SrTa₂O₆, LaLuO₃ and a bismuth borate.", "electronic_dielectric_constant": 3.69, "static_dielectric_constant": 15.0, "mean_born_charges_e": {"O": -2.23, "Si": 3.49, "Y": 3.88, "Zr": 4.81}}, "run_times": ["r²SCAN+rVV10 relaxation, perturbation theory with a field and Allen–Feldman sums in our DFT code (98 atoms): 479 s on 16 vCPUs (AMD EPYC)."]}